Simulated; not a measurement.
{"formula": "C4H10Cl2NOP", "space_group": "P2_1/c", "property": "orbital make-up of the electronic states", "method": {"name": "r²SCAN+rVV10, with Löwdin's projections of the states", "program": "our DFT code", "known_error": "In our tests on 61 crystals, our DFT code and VASP agreed within 0.05 eV on a centre and 1 point on a share nine times in ten, but another choice of orbitals often changes a share by 10 to 60% of itself, and typically moves a centre by 0.1 eV, or by 0.3 for an early metal's d and 0.7 for a metal's p."}, "notes": ["Our DFT code projects the states on free atoms' orbitals, made orthogonal by Löwdin's method, and our own script averages over energy, so counts and shares are approximate.", "A shell's centre is the mean energy of the middle 80% of its filled states, over all its element's atoms, and its marks are the means around their 10% and 90% points. Its count includes its share of the bonds, so a formally empty shell has one too.", "Energies are from the valence-band top, and states are counted down to −12 eV. A shell may have gaps between its marks, so its centre is a mean and needn't be a level. Weight in a distant band can pull a mark far out, and the centre too.", "The shares of the highest filled and the lowest empty state are means over any states that are degenerate with them. Those within 0.3 eV can differ, since a flatter band nearby can outweigh that state.", "The rest of the states lies in shells that aren't named, such as most elements' outer s, or in no orbital, as between the atoms.", "The remaining notes are on the crystal's structure and ground state.", "In a crystal of molecules, the gap in r²SCAN+rVV10 was typically 35 to 45% narrower than by G₀W₀ in our tests."], "caution": "Some of these results are doubtful; see the notes after them.", "structure": {"cell": {"a": 8.177, "b": 10.106, "c": 10.807, "beta": 113.36}, "sites": [["C", "4e", 0.1143, 0.099, 0.1289], ["C", "4e", 0.1263, 0.1923, 0.7568], ["C", "4e", 0.2173, 0.1755, 0.2583], ["C", "4e", 0.2329, 0.0938, 0.3813], ["H", "4e", 0.0212, 0.5801, 0.3796], ["H", "4e", -0.0082, 0.2094, 0.7513], ["H", "4e", 0.1068, 0.1557, 0.0407], ["H", "4e", 0.1169, 0.1332, 0.6695], ["H", "4e", 0.1001, 0.0701, 0.376], ["H", "4e", 0.1777, 0.004, 0.1286], ["H", "4e", 0.2007, 0.1356, 0.848], ["H", "4e", 0.303, 0.0011, 0.3847], ["H", "4e", 0.305, 0.1481, 0.4745], ["H", "4e", 0.4221, 0.1905, 0.7583], ["P", "4e", 0.4528, 0.6116, 0.2415], ["O", "4e", 0.4856, 0.0301, 0.7318], ["N", "4e", 0.3991, 0.2108, 0.2665], ["Cl", "4e", 0.2169, 0.6725, 0.098], ["Cl", "4e", 0.4082, 0.6538, 0.4096]], "relaxed_in": "r²SCAN+rVV10", "starting_structure": "a measured one from the Crystallography Open Database"}, "values": {"filled_shells": {"C 2p": {"electrons_per_atom": 3.2, "centre_eV": -3.7, "lower_mark_eV": -7.7, "upper_mark_eV": -1.7}, "H 1s": {"electrons_per_atom": 0.7, "centre_eV": -4.9, "lower_mark_eV": -11.4, "upper_mark_eV": -2.1}, "P 3p": {"electrons_per_atom": 1.4, "centre_eV": -5.56, "lower_mark_eV": -7.2, "upper_mark_eV": -3.0}, "O 2p": {"electrons_per_atom": 4.9, "centre_eV": -2.66, "lower_mark_eV": -5.6, "upper_mark_eV": -1.3}, "N 2p": {"electrons_per_atom": 4.2, "centre_eV": -4.11, "lower_mark_eV": -8.9, "upper_mark_eV": -0.1}, "Cl 3p": {"electrons_per_atom": 5.3, "centre_eV": -2.78, "lower_mark_eV": -6.0, "upper_mark_eV": -1.3}}, "shares_within_0.3_eV_of_the_valence_band_top_percent": {"N 2p": 59, "C 2p": 16, "Cl 3p": 14, "O 2p": 3, "H 1s": 3, "P 3p": 1, "the rest": 3}, "shares_within_0.3_eV_of_the_conduction_band_bottom_percent": {"Cl 3p": 33, "P 3p": 17, "O 2p": 4, "C 2p": 3, "H 1s": 2, "N 2p": 2, "the rest": 39}, "shares_of_the_highest_filled_state_percent": {"N 2p": 57, "Cl 3p": 17, "C 2p": 16, "O 2p": 5, "H 1s": 3, "P 3p": 1, "the rest": 3}, "shares_of_the_lowest_empty_state_percent": {"Cl 3p": 33, "P 3p": 19, "O 2p": 3, "H 1s": 3, "C 2p": 3, "N 2p": 2, "the rest": 38}}, "ground_state": {"method": "r²SCAN+rVV10", "program": "our DFT code", "energy_above_hull_meV_per_atom": 101, "magnetic_order": "none"}, "notes_on_the_results": {"notes": ["What a shell has below the lowest energy that is counted, as in the 2s bands of N, O and F, is left out, so its count can be short. That limit may run through a band here, so the marks and centres of H 1s may depend on it.", "The remaining notes are on the crystal's structure and ground state.", "Its volume ends 6% smaller than in the measured structure from which it began. The calculation leaves out thermal and zero-point expansion."]}, "run_times": {"this_property": ["Our DFT code, r²SCAN+rVV10 single point with density of states (76 atoms, 36 k-points, 288-point k-mesh for the density of states): 2.5 min on 16 vCPUs (AMD EPYC)."]}}